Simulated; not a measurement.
{"fragment": "Ru(C6H6)", "formula": "RuC6H6", "abbreviations": {"C6H6": "benzene, C6H6"}, "face": "Ru(10-15)", "about": "Part of a network of reactions for the thermal atomic layer deposition of Ru on itself. The slab was cut from the crystal at rev-vdW-DF2's lattice (a = 2.711, c = 4.276 Å), and is 7.2 Å thick, with its lowest 50% of atoms held. It has narrow (0001) terraces, between steps of both close-packed sorts. In rev-vdW-DF2's tests of this slab with Cl, CO and an adatom, a finer k-mesh than the energies' moved an energy of adsorption by up to 0.01 eV (0.6%), a wider cell (where the site was the same) by 0.01 eV (0.6%), and more held layers by 0.13 eV (7.0%), where the percentages are of those energies' mean size.", "method": "Plane-wave PAW DFT. rev-vdW-DF2 made the structures and vibrations, from starts that learned potentials proposed, and r²SCAN+rVV10, optB88-vdW and RPBE are single points on those structures. optB88-vdW is close kin to rev-vdW-DF2, so their agreement shows little, and RPBE has no dispersion, so it binds large fragments too weakly. A star marks what is adsorbed. Each fragment is alone in its cell on a clean face, where a film that grows is crowded and rough. Energies are electronic, with no zero-point energy unless they say so. The slab is Ru80, with its lowest 40 atoms held, in a cell of 1.35 nm² by 22.5 Å, with a dipole correction. Its k-mesh is 2×2 shifted for structures and 3×3 for energies, which are extrapolated from a Gaussian smearing of 0.2 eV. Each energy had a search for lower electronic states. rev-vdW-DF2's also tested for a magnet, and the other methods have spin only where it found one. Free molecules and solids were relaxed in rev-vdW-DF2 too, in cells and meshes of their own, and each method has one cutoff for them and the slab. Atoms count as bonded within 1.22 times the sum of their covalent radii plus 0.1 Å, and hollows of different stacking aren't told apart. Wavenumbers are with the slab held still, so by the reduced mass the stretch of a bond to one of its atoms is too low, by up to about half where that atom is much the lighter.", "search": "The learned potential PET-MAD relaxed 64 starts, which were made by docking it at random sites. It then tried 32 changes to the lowest. Another learned potential relaxed 96 more starts. DFT relaxed 4 of the proposed structures.", "known_errors": ["Against 9 binding energies of H, O and small molecules on Ru, Rh and Ir, derived from measurements, the mean absolute error was 0.33 eV (29% of the mean size) in rev-vdW-DF2, 0.49 (43%) in r²SCAN+rVV10, 0.33 (29%) in optB88-vdW and 0.29 (25%) in RPBE. In rev-vdW-DF2, all of them were too strong. RPBE's error is mostly that of NH₃ and two alkanes, which it binds too weakly or not at all. In rev-vdW-DF2, 7 differences between them of over 0.2 eV (0.61 on average) were 25% off, and 100% had the right sign. So rev-vdW-DF2 missed our pass mark (0.2 eV and 25%, with differences under 50% off and 85% right in sign). Trends between faces are barely tested. No measured case had a halogen, a precursor or a large ligand, or was on Mo or a compound.", "In all 26 whole reactions that were checked against tabulated enthalpies (of metal halides, carbonyls and RuO₄), all four methods put the way from the gaseous precursor to the film too far uphill, by a mean 1.6 to 1.9 eV a molecule (47% to 57% of the mean size). Their spread doesn't show this error, and how it's shared among the steps is unknown.", "A random 75 early fragments were searched again, about three times as hard and from another seed. In rev-vdW-DF2 that found a state over 0.1 eV lower (3% of a mean formation energy) in 6 of them, by at most 0.8 eV. The larger ones among them had had about 50 to 65 starts on PET-MAD, where later ones have 112."], "first_starts_that_became_something_else_on_PET-MAD": {"Ru(cyclo[CCHCHCHCHCH])* + H*": 1}, "formation_energy_eV": {"reaction": "Ru(solid) + 6 CH4(g) → Ru(C6H6)* + 9 H2(g)", "rev-vdW-DF2": 4.06, "r²SCAN+rVV10": 4.6, "optB88-vdW": 4.08, "RPBE": 6.11, "range": "2.05 eV, 44% of their mean size (0.54 eV without RPBE)", "signs": "agree"}, "in_rev-vdW-DF2": {"bonded": "Ru to 5 Ru; C to 1 Ru (×4)", "bonds_to_the_slab_Å": {"Ru1–Ru(s)": [2.46, 2.5, 2.51, 2.78, 2.79], "C6–Ru(s)": [2.24], "C8–Ru(s)": [2.27], "C10–Ru(s)": [2.26], "C12–Ru(s)": [2.26]}, "own_bonds_Å": {"Ru1–C2": 2.22, "Ru1–C4": 2.26, "C2–C4": 1.42, "C4–C6": 1.45, "C6–C8": 1.43, "C8–C10": 1.46, "C2–C12": 1.45, "C10–C12": 1.43}, "bader_charge_e": -0.19, "bader_charges_e": {"Ru1": 0.11, "C2": -0.11, "C4": -0.1, "C6": -0.1, "C8": -0.1, "C10": -0.1, "C12": -0.1}, "work_function_eV": {"clean": 4.87, "with_it": 4.23}, "d_band_centre_of_the_bonded_atoms_when_clean_eV": -1.45, "largest_move_of_a_slab_atom_Å": 0.1, "wavenumbers_cm-1": "52 85 89 119 168 168 294 299 326 433 440 550 557 614 723 762 775 838 842 864 879 942 948 977 1103 1106 1122 1293 1347 1373 1382 1436 1449 3045 3050 3060 3068 3072 3079", "poses_and_their_eV_above_it_on_the_structures_mesh": [["Ru to 5 Ru; C to 1 Ru (×4)", 0.0], ["Ru to 5 Ru; C to 1 Ru (×4)", 0.44], ["Ru to 5 Ru; C to 1 Ru (×2); C to 2 Ru", 0.61], ["Ru to 5 Ru", 0.77]], "structure_Å": "Ru1 0.00 0.00 0.53; C2 0.90 -0.55 2.48; H3 0.12 -1.15 2.94; C4 0.79 0.87 2.46; H5 -0.10 1.35 2.88; C6 1.94 1.69 2.15; H7 1.90 2.75 2.43; C8 3.20 1.08 1.89; H9 4.11 1.67 2.00; C10 3.32 -0.37 1.90; H11 4.32 -0.80 2.02; C12 2.17 -1.17 2.17; H13 2.30 -2.22 2.45; Ru(s) -0.03 1.46 -1.51; Ru(s) 0.28 -1.42 -1.52; Ru(s) -2.13 -0.22 -0.67; Ru(s) 2.20 1.62 -0.07; Ru(s) 2.48 -1.09 -0.07"}, "run_times": ["a search for a fragment's poses with the learned potential PET-MAD (93 atoms): 263 s on 16 vCPUs (AMD EPYC).", "relaxations with a learned potential, and not DFT (93 atoms): 17 s on one shared H100.", "rev-vdW-DF2 relaxation of a slab, 5 runs (80 to 93 atoms): 45 to 545 s each on 16 vCPUs (AMD EPYC).", "rev-vdW-DF2 single point on a slab, with a search for lower electronic states, 3 runs (80 to 93 atoms): 29 to 407 s each on 16 vCPUs (AMD EPYC).", "r²SCAN+rVV10 single point on a slab, with a search for lower electronic states, 2 runs (80 to 93 atoms): 156 to 192 s each on 16 vCPUs (AMD EPYC).", "optB88-vdW single point on a slab, with a search for lower electronic states, 2 runs (80 to 93 atoms): 54 to 244 s each on 16 vCPUs (AMD EPYC, Intel Xeon).", "RPBE single point on a slab, with a search for lower electronic states, 2 runs (80 to 93 atoms): 37 to 98 s each on 16 vCPUs (AMD EPYC, Intel Xeon).", "rev-vdW-DF2 force constants of an adsorbate by finite differences in the DFT code, 3 runs (93 atoms): 667 to 2,279 s each on 16 vCPUs (AMD EPYC, Intel Xeon)."]}